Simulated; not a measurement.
{"material": "Si₀.₆₂₅Ge₀.₃₇₅/Si on Si₀.₆₅₆₂₅Ge₀.₃₄₃₇₅(001)", "family": "junctions of silicon, germanium and tin", "design": {"substrate": "Si0.65625Ge0.34375", "face": "001", "first": "Si0.625Ge0.375", "second": "Si"}, "junction": "Si₀.₆₂₅Ge₀.₃₇₅/Si on Si₀.₆₅₆₂₅Ge₀.₃₄₃₇₅(001)", "substrate": "Si0.65625Ge0.34375", "face": "001", "method": "VASP. Each layer is strained to the substrate's lattice and relaxed in r²SCAN+rVV10. Its band edges are HSE06's, plus the shift that spin–orbit coupling gives the valence edge in r²SCAN. A superlattice of the two, relaxed in r²SCAN, lines them up. An alloy's conduction edge is the centre of its lowest unfolded valley. Its valence edge comes from the centre of its cell's three top levels, split again by the standard three-band formula, with its parents' calculated splitting under this strain and the cell's own strength of spin–orbit coupling.", "check_against_measurements": {"summary": "Against 19 measured junctions on (001), the barrier for holes missed by 0.10 eV on average, which passed narrowly. Most were measured by only one laboratory each, 17 have pure silicon as one side, and only three differ in tin, by up to 10%. The four barriers for electrons all join silicon to alloys with at most 35% germanium, so those in germanium-rich or tin alloys are unchecked, as are junctions of germanium with its tin alloys, the (110) face and the gaps.", "properties": {"barrier for holes": {"bar": "met", "least_change_taken_as_resolved": "0.2 eV"}, "barrier for electrons": {"bar": "missed, with only four measured junctions against the six needed, though those were 0.05 eV off on average", "least_change_taken_as_resolved": "0.2 eV"}}}, "limits": "The atoms are at rest and the interfaces abrupt. Each layer is taken as coherent and uniform, whether or not it could be grown so. This method's gaps are mostly too small, by up to about 0.3 eV in cubic III–V compounds, 0.5 in cubic II–VI ones and 0.9 in ZnO, so it can close a narrow gap that is really open. Against the centre of the top levels in cells of 256 atoms, in r²SCAN without spin–orbit coupling, an alloy's valence edge was mostly within 0.04 eV, but up to 0.12 too low in alloys of very unlike anions, whose highest, partly localised level lay up to 0.18 above it. The small cell also mixes the valleys, so the conduction edge can lie 0.3 eV above the cell's lowest level, and is then uncertain by about 0.1.", "definition": "A barrier is the step in energy that a carrier meets in passing from the first layer into the second, as the mean of the superlattice's two interfaces. For electrons it is the second layer's conduction edge less the first's, and for holes the first layer's valence edge less the second's.", "barriers_eV": {"HSE06": {"electrons": -0.315, "holes": 0.172}, "HSE06 with spin–orbit coupling": {"electrons": -0.315, "holes": 0.218}}, "alignment_as_calculated": "of type II, with electrons in the second layer and holes in the first, whose edges lie 0.68 eV apart", "first_layer": {"material": "Si0.625Ge0.375", "cell": "one special quasirandom structure of 32 atoms", "unstrained_a_by_Vegards_law_A": 5.514, "mean_strain_in_plane_percent": -0.13, "strain_along_growth_axis_percent": -0.16, "mean_tensile_stress_in_plane_GPa": 0.0, "mean_bond_lengths_A": {"Ge–Ge": 2.433, "Si–Ge": 2.392, "Si–Si": 2.358}, "band_gap_eV": {"HSE06": 1.043, "HSE06 with spin–orbit coupling": 0.994}, "HSE06_valleys_above_conduction_edge_eV": {"Δ": [0.03, 0.03, 0.0], "X": [0.16, 0.13, 0.12], "L": [0.62, 0.63, 0.62, 0.62], "Γ": [1.86]}, "splitting_of_top_two_valence_bands_from_its_parents_under_this_strain_eV": 0.012, "small_cells_own_highest_level_above_the_valence_edge_eV": -0.0, "structure_before_relaxing": {"cell_A": [[7.788, 0.0, 0.0], [0.0, 7.788, 0.0], [0.0, 0.0, 11.041]], "symbols": ["Si", "Si", "Si", "Si", "Si", "Si", "Si", "Ge", "Si", "Si", "Si", "Si", "Si", "Si", "Ge", "Ge", "Ge", "Si", "Si", "Si", "Ge", "Si", "Ge", "Ge", "Ge", "Ge", "Ge", "Si", "Ge", "Ge", "Si", "Si"], "positions_A": [[0.0, 0.0, 0.69], [1.947, 0.0, 2.07], [1.947, 1.947, 3.45], [0.0, 1.947, 4.831], [0.0, 0.0, 6.211], [1.947, 0.0, 7.591], [1.947, 1.947, 8.971], [0.0, 1.947, 10.351], [0.0, 3.894, 0.69], [1.947, 3.894, 2.07], [1.947, 5.841, 3.45], [0.0, 5.841, 4.831], [0.0, 3.894, 6.211], [1.947, 3.894, 7.591], [1.947, 5.841, 8.971], [0.0, 5.841, 10.351], [3.894, 0.0, 0.69], [5.841, 0.0, 2.07], [5.841, 1.947, 3.45], [3.894, 1.947, 4.831], [3.894, 0.0, 6.211], [5.841, 0.0, 7.591], [5.841, 1.947, 8.971], [3.894, 1.947, 10.351], [3.894, 3.894, 0.69], [5.841, 3.894, 2.07], [5.841, 5.841, 3.45], [3.894, 5.841, 4.831], [3.894, 3.894, 6.211], [5.841, 3.894, 7.591], [5.841, 5.841, 8.971], [3.894, 5.841, 10.351]]}, "structure_after_relaxing": {"cell_A": [[7.788, 0.0, 0.0], [0.0, 7.788, 0.0], [0.0, 0.0, 11.01]], "symbols": ["Si", "Si", "Si", "Si", "Si", "Si", "Si", "Ge", "Si", "Si", "Si", "Si", "Si", "Si", "Ge", "Ge", "Ge", "Si", "Si", "Si", "Ge", "Si", "Ge", "Ge", "Ge", "Ge", "Ge", "Si", "Ge", "Ge", "Si", "Si"], "positions_A": [[0.008, 0.004, 0.741], [1.923, -0.006, 2.101], [1.937, 1.942, 3.441], [0.004, 1.939, 4.823], [0.007, -0.002, 6.189], [1.921, 0.023, 7.553], [1.93, 1.942, 8.898], [0.038, 1.941, 10.351], [0.029, 3.892, 0.715], [1.923, 3.901, 2.1], [1.933, 5.846, 3.446], [0.036, 5.847, 4.843], [0.027, 3.893, 6.162], [1.921, 3.87, 7.552], [1.957, 5.845, 8.92], [-0.018, 5.849, 10.356], [3.888, -0.021, 0.719], [5.866, 0.025, 2.082], [5.851, 1.922, 3.467], [3.89, 1.938, 4.771], [3.886, 0.003, 6.182], [5.865, -0.028, 7.549], [5.857, 1.922, 8.925], [3.857, 1.94, 10.293], [3.865, 3.918, 0.69], [5.867, 3.867, 2.08], [5.855, 5.866, 3.473], [3.859, 5.848, 4.792], [3.864, 3.889, 6.154], [5.866, 3.925, 7.547], [5.832, 5.867, 8.947], [3.91, 5.851, 10.301]]}}, "second_layer": {"material": "Si", "cell": "four atoms", "unstrained_a_by_Vegards_law_A": 5.432, "mean_strain_in_plane_percent": 1.38, "strain_along_growth_axis_percent": -1.06, "mean_tensile_stress_in_plane_GPa": 2.5, "mean_bond_lengths_A": {"Si–Si": 2.366}, "band_gap_eV": {"HSE06": 0.899, "HSE06 with spin–orbit coupling": 0.896}, "HSE06_valleys_above_conduction_edge_eV": {"Δ": [0.23, 0.23, 0.0], "X": [0.37, 0.37, 0.17], "L": [1.13, 1.13, 1.13, 1.13], "Γ": [2.24]}, "r2SCAN_splitting_of_top_two_valence_bands_eV": 0.164, "structure_before_relaxing": {"cell_A": [[3.894, 0.0, 0.0], [0.0, 3.894, 0.0], [0.0, 0.0, 5.362]], "symbols": ["Si", "Si", "Si", "Si"], "positions_A": [[0.0, 0.0, 0.67], [1.947, 0.0, 2.011], [1.947, 1.947, 3.352], [0.0, 1.947, 4.692]]}, "structure_after_relaxing": {"cell_A": [[3.894, 0.0, 0.0], [0.0, 3.894, 0.0], [0.0, 0.0, 5.374]], "symbols": ["Si", "Si", "Si", "Si"], "positions_A": [[-0.0, 0.0, 0.672], [1.947, -0.0, 2.015], [1.947, 1.947, 3.359], [0.0, 1.947, 4.702]]}}, "superlattice_before_relaxing": {"cell_A": [[7.788, 0.0, 0.0], [0.0, 7.788, 0.0], [0.0, 0.0, 32.638]], "symbols": ["Si", "Si", "Si", "Si", "Si", "Si", "Si", "Ge", "Si", "Si", "Si", "Si", "Si", "Si", "Ge", "Ge", "Ge", "Si", "Si", "Si", "Ge", "Si", "Ge", "Ge", "Ge", "Ge", "Ge", "Si", "Ge", "Ge", "Si", "Si", "Si", "Si", "Si", "Si", "Si", "Si", "Si", "Si", "Ge", "Si", "Si", "Si", "Ge", "Ge", "Ge", "Si", "Si", "Si", "Si", "Si", "Si", "Si", "Si", "Si", "Si", "Si", "Si", "Si", "Si", "Si", "Si", "Si", "Si", "Si", "Si", "Si", "Si", "Si", "Si", "Si", "Si", "Si", "Si", "Si", "Si", "Si", "Si", "Si", "Si", "Si", "Si", "Si", "Si", "Si", "Si", "Si", "Si", "Si", "Si", "Si", "Si", "Si", "Si", "Si"], "positions_A": [[0.008, 0.004, 0.741], [1.923, 7.782, 2.101], [1.937, 1.942, 3.441], [0.004, 1.939, 4.823], [0.007, 7.786, 6.189], [1.921, 0.023, 7.553], [1.93, 1.942, 8.898], [0.038, 1.941, 10.351], [0.029, 3.892, 0.715], [1.923, 3.901, 2.1], [1.933, 5.846, 3.446], [0.036, 5.847, 4.843], [0.027, 3.893, 6.162], [1.921, 3.87, 7.552], [1.957, 5.845, 8.92], [7.77, 5.849, 10.356], [3.888, 7.767, 0.719], [5.866, 0.025, 2.082], [5.851, 1.922, 3.467], [3.89, 1.938, 4.771], [3.886, 0.003, 6.182], [5.865, 7.76, 7.549], [5.857, 1.922, 8.925], [3.857, 1.94, 10.293], [3.865, 3.918, 0.69], [5.867, 3.867, 2.08], [5.855, 5.866, 3.473], [3.859, 5.848, 4.792], [3.864, 3.889, 6.154], [5.866, 3.925, 7.547], [5.832, 5.867, 8.947], [3.91, 5.851, 10.301], [0.008, 0.004, 11.751], [1.923, 7.782, 13.111], [1.937, 1.942, 14.451], [0.004, 1.939, 15.833], [0.029, 3.892, 11.725], [1.923, 3.901, 13.11], [1.933, 5.846, 14.456], [0.036, 5.847, 15.853], [3.888, 7.767, 11.729], [5.866, 0.025, 13.092], [5.851, 1.922, 14.477], [3.89, 1.938, 15.781], [3.865, 3.918, 11.701], [5.867, 3.867, 13.09], [5.855, 5.866, 14.484], [3.859, 5.848, 15.802], [0.0, 0.0, 17.187], [1.947, 0.0, 18.53], [1.947, 1.947, 19.874], [0.0, 1.947, 21.218], [0.0, 0.0, 22.561], [1.947, 0.0, 23.905], [1.947, 1.947, 25.248], [0.0, 1.947, 26.592], [0.0, 0.0, 27.935], [1.947, 0.0, 29.279], [1.947, 1.947, 30.622], [0.0, 1.947, 31.966], [0.0, 3.894, 17.187], [1.947, 3.894, 18.53], [1.947, 5.841, 19.874], [0.0, 5.841, 21.218], [0.0, 3.894, 22.561], [1.947, 3.894, 23.905], [1.947, 5.841, 25.248], [0.0, 5.841, 26.592], [0.0, 3.894, 27.935], [1.947, 3.894, 29.279], [1.947, 5.841, 30.622], [0.0, 5.841, 31.966], [3.894, 0.0, 17.187], [5.841, 0.0, 18.53], [5.841, 1.947, 19.874], [3.894, 1.947, 21.218], [3.894, 0.0, 22.561], [5.841, 0.0, 23.905], [5.841, 1.947, 25.248], [3.894, 1.947, 26.592], [3.894, 0.0, 27.935], [5.841, 0.0, 29.279], [5.841, 1.947, 30.622], [3.894, 1.947, 31.966], [3.894, 3.894, 17.187], [5.841, 3.894, 18.53], [5.841, 5.841, 19.874], [3.894, 5.841, 21.218], [3.894, 3.894, 22.561], [5.841, 3.894, 23.905], [5.841, 5.841, 25.248], [3.894, 5.841, 26.592], [3.894, 3.894, 27.935], [5.841, 3.894, 29.279], [5.841, 5.841, 30.622], [3.894, 5.841, 31.966]]}, "superlattice_after_relaxing": {"cell_A": [[7.788, 0.0, 0.0], [0.0, 7.788, 0.0], [0.0, 0.0, 32.638]], "symbols": ["Si", "Si", "Si", "Si", "Si", "Si", "Si", "Ge", "Si", "Si", "Si", "Si", "Si", "Si", "Ge", "Ge", "Ge", "Si", "Si", "Si", "Ge", "Si", "Ge", "Ge", "Ge", "Ge", "Ge", "Si", "Ge", "Ge", "Si", "Si", "Si", "Si", "Si", "Si", "Si", "Si", "Si", "Si", "Ge", "Si", "Si", "Si", "Ge", "Ge", "Ge", "Si", "Si", "Si", "Si", "Si", "Si", "Si", "Si", "Si", "Si", "Si", "Si", "Si", "Si", "Si", "Si", "Si", "Si", "Si", "Si", "Si", "Si", "Si", "Si", "Si", "Si", "Si", "Si", "Si", "Si", "Si", "Si", "Si", "Si", "Si", "Si", "Si", "Si", "Si", "Si", "Si", "Si", "Si", "Si", "Si", "Si", "Si", "Si", "Si"], "positions_A": [[0.003, 0.006, 0.704], [1.915, 7.791, 2.082], [1.931, 1.94, 3.438], [0.003, 1.938, 4.823], [0.008, 7.785, 6.187], [1.921, 0.023, 7.551], [1.929, 1.942, 8.899], [0.04, 1.94, 10.359], [0.03, 3.889, 0.684], [1.914, 3.891, 2.091], [1.93, 5.847, 3.428], [0.039, 5.848, 4.837], [0.028, 3.895, 6.16], [1.921, 3.87, 7.55], [1.956, 5.845, 8.921], [7.77, 5.85, 10.364], [3.892, 7.792, 0.714], [5.874, 0.023, 2.072], [5.857, 1.921, 3.458], [3.891, 1.936, 4.762], [3.885, 0.002, 6.178], [5.865, 7.759, 7.547], [5.858, 1.921, 8.927], [3.855, 1.939, 10.296], [3.863, 3.891, 0.693], [5.875, 3.868, 2.072], [5.858, 5.867, 3.468], [3.856, 5.849, 4.781], [3.862, 3.889, 6.147], [5.866, 3.926, 7.546], [5.832, 5.867, 8.95], [3.91, 5.851, 10.303], [0.01, 0.004, 11.765], [1.926, 7.779, 13.13], [1.946, 1.948, 14.463], [0.006, 1.942, 15.826], [0.029, 3.892, 11.736], [1.926, 3.904, 13.121], [1.94, 5.841, 14.483], [0.027, 5.844, 15.859], [3.885, 7.766, 11.736], [5.862, 0.026, 13.102], [5.841, 1.922, 14.49], [3.888, 1.942, 15.819], [3.864, 3.919, 11.704], [5.863, 3.867, 13.1], [5.848, 5.867, 14.493], [3.867, 5.845, 15.843], [0.01, 0.006, 17.187], [1.95, 0.006, 18.534], [1.949, 1.949, 19.877], [-0.002, 1.948, 21.214], [-0.001, -0.001, 22.557], [1.947, -0.0, 23.903], [1.948, 1.947, 25.249], [-0.0, 1.948, 26.592], [-0.002, -0.001, 27.934], [1.944, -0.001, 29.275], [1.94, 1.942, 30.618], [0.01, 1.944, 31.982], [0.005, 3.887, 17.179], [1.95, 3.888, 18.524], [1.948, 5.839, 19.867], [-0.001, 5.84, 21.21], [-0.001, 3.895, 22.558], [1.947, 3.894, 23.903], [1.948, 5.841, 25.249], [-0.001, 5.841, 26.591], [-0.0, 3.895, 27.937], [1.944, 3.896, 29.284], [1.939, 5.847, 30.627], [0.005, 5.844, 31.992], [3.884, 0.004, 17.178], [5.838, 0.001, 18.515], [5.84, 1.947, 19.864], [3.897, 1.948, 21.216], [3.895, -0.001, 22.558], [5.841, -0.0, 23.904], [5.841, 1.947, 25.248], [3.895, 1.948, 26.596], [3.897, -0.001, 27.94], [5.845, 0.0, 29.288], [5.849, 1.948, 30.636], [3.885, 1.943, 31.947], [3.889, 3.889, 17.17], [5.838, 3.893, 18.513], [5.84, 5.841, 19.862], [3.895, 5.84, 21.212], [3.896, 3.895, 22.559], [5.841, 3.895, 23.904], [5.841, 5.841, 25.248], [3.896, 5.841, 26.595], [3.895, 3.895, 27.943], [5.845, 3.894, 29.288], [5.851, 5.841, 30.636], [3.891, 5.846, 31.955]]}, "run_times": ["r²SCAN+rVV10 relaxation of a strained layer in VASP, 2 runs (4 to 32 atoms): 59 to 1,435 s each on 16 vCPUs (AMD EPYC).", "r²SCAN and HSE06 levels of a strained layer in VASP, 2 runs (4 to 32 atoms): 20 to 1,503 s each on 16 vCPUs (AMD EPYC, Intel Xeon).", "r²SCAN levels of a strained layer, without and with spin–orbit coupling, in VASP, 2 runs (4 to 32 atoms): 27 to 465 s each on 16 vCPUs (AMD EPYC, Intel Xeon).", "r²SCAN relaxation of the superlattice in VASP (96 atoms): 290 s on 60 vCPUs (AMD EPYC)."]}